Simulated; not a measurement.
{"formula": "Y3Ni2Si3", "space_group": "Cmcm", "property": "optical response and colour of a metal", "method": {"name": "r²SCAN", "program": "dft", "known_error": "In our tests on 21 metals, its reflectance near 633 nm missed the measured one by 4 percentage points in the median, but by 19 to 28 in copper, TiN and AuAl₂, and in an earlier test by 38 in VN."}, "notes": ["The spectrum is that of independent particles, without local fields or spin–orbit coupling. The free electrons' damping isn't calculated, but taken as 0.1 eV. The transitions between bands are smeared by 0.1 eV, and their lifetimes, which would smooth peaks and dips, are left out.", "A reflectance is a flat surface's at normal incidence, and the colour is that of its mirror reflection in daylight. They and ε are means over polarisations. The film is free-standing and has that mean ε, and the sunlight is AM1.5G. The sphere is far smaller than the wavelength, and a value for a range is a mean over photon energy. The dip is the lowest clear local minimum from 390 to 750 nm, and its place is only rough.", "The lowest plasmon is taken as the first energy at which ε₁ rises through zero with an ε₂ under 2, or under 5 if that zero is sharp. The strongest peak of energy loss can lie far higher. Over 8 eV ε₁ often grazes zero, so the plasmon can be many eV wide, and another zero could have counted. Its energy hasn't been tested against measurement."], "structure": {"cell": {"a": 4.139, "b": 10.145, "c": 13.885}, "sites": [["Y", "4c", 0, 0.1282, 0.25], ["Y", "8f", 0, 0.4096, 0.109], ["Ni", "8f", 0, 0.2987, 0.596], ["Si", "4c", 0, 0.8261, 0.25], ["Si", "8f", 0, 0.1207, 0.0381]], "relaxed_in": "r²SCAN", "starting_structure": "a calculated one from the Open Quantum Materials Database"}, "values": {"unscreened_plasma_energy_of_free_electrons_eV": 2.59, "least_unscreened_plasma_energy_over_polarisations_eV": 2.04, "polarisation_of_plasmon_and_onset": "along a", "lowest_plasmon_eV": 15.63, "interband_onset_eV": null, "reflectance_percent": {"450 nm": 41, "550 nm": 46, "633 nm": 44, "650 nm": 45}, "permittivity_at_633_nm": {"ε1": 4.0, "ε2": 14}, "dip_in_reflectance": {"wavelength_nm": 440, "reflectance_percent": 41}, "interband_ε2": {"0.5 eV": 42, "0.75 eV": 33, "1 eV": 25, "1.25 eV": 22, "1.5 eV": 19, "2 eV": 14, "3 eV": 13, "5 eV": 9.2}, "colour_CIELAB": {"L*": 73, "a*": -4, "b*": 3, "C*": 5}, "sunlight_absorbed_by_an_opaque_piece_percent": 51, "daylight_through_a_10_nm_film_percent": 29, "width_of_hyperbolic_range_eV": 0.0, "absorption_of_a_small_sphere_in_water_um2_per_um3": {"400 to 700 nm": 15, "700 to 1350 nm": 6.1}, "mean_interband_ε2_from_800_to_2500_nm": 28}, "ground_state": {"method": "r²SCAN", "program": "dft", "energy_above_hull_meV_per_atom": 11, "magnetic_order": "none"}, "notes_on_the_results": {"notes": ["The free electrons' plasma energy is 2.59 eV (3.1 along a, 2.6 along b and 2.0 along c). The plasmon is given for light polarised along a, where the crystal conducts best. That polarisation's ε₁ first rises through zero at 0.80 eV, but with an ε₂ of 23 that is too damped to count as a plasmon. The lowest zero that is sharp, or has little loss, is the plasmon at 15.63 eV.", "Up to 8 eV, the mean ε₂ of the transitions between bands has a local peak of 43 at 0.6 eV. For light polarised along a, the ε₂ of the transitions between bands is already over 1 at 0.3 eV, the lowest energy that is looked at, so no onset is given. A clear window, in which it stays under 1 just above the plasmon, is looked for only where the plasmon lies under 5 eV.", "At 633 nm, depending on the polarisation, it reflects 40% along a, 46% along b and 47% along c, a contrast of 7 points.", "The absorption of a small sphere of it in water has no strong, clear peak between 0.5 and 5 eV, but rises to 49 μm² per μm³ by 5 eV. The sphere's plasmon needs ε₁ near −3.5 and a small ε₂.", "From 4.67 eV to 5.48 eV, ε₁ is negative for one polarisation and positive for another, and that is the widest of several such stretches. But to count as hyperbolic it has to be larger in size than ε₂ in both, and no such range is 0.05 eV wide. Within that stretch it comes nearest at 5.29 eV, where ε is 1.3 + 10i along a, −0.80 + 9.2i along b and −1.0 + 8.1i along c."]}, "run_times": {"this_property": ["r²SCAN single point with independent-particle optics (16 atoms, 288 k-points, 144-point k-mesh for the optics, 217 bands, k·p interpolation between the k-points): 63 s on 16 vCPUs (AMD EPYC)."]}}